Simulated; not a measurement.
{"formula": "Ca3SiO", "space_group": "Pm-3m", "property": "surface energy and band edges", "of": {"face": "(2 1 0)", "terminations": ["Ca2O, with CaSi at 1.05 Å beneath it as cut", "CaSi, with Ca2O at 1.05 Å beneath it as cut"]}, "method": {"name": "r²SCAN on a slab", "program": "dft"}, "notes": ["The cut breaks 20.3 Ca–Si (3.32 Å) and 6.1 Ca–O (2.35 Å) bonds per nm², for the two new faces together.", "The slab's two sides differ, so its energy and stress are their means, and any pair of numbers is in the order of the terminations.", "The slab is bare and stoichiometric. A learned potential (PET-OMat) chose its cut."], "caution": "Some of these results are doubtful; see the notes after them.", "structure": {"cell": {"a": 4.696}, "sites": [["Ca", "3c", 0, 0.5, 0.5], ["Si", "1a", 0, 0, 0], ["O", "1b", 0.5, 0.5, 0.5]], "relaxed_in": "r²SCAN", "starting_structure": "a calculated one from the Open Quantum Materials Database", "slab": {"atoms": 45, "thickness_A": 18.9, "surface_cell": {"a": 4.7, "b": 10.5, "gamma": 90.0}}}, "values": {"mean_surface_energy_J_per_m2": null, "ionisation_energy_eV": null, "electron_affinity_eV": null}, "ground_state": {"method": "r²SCAN", "program": "dft", "energy_above_hull_meV_per_atom": 0, "magnetic_order": "none"}, "notes_on_the_results": {"notes": ["Those differ slightly, which adds to the error of any difference between the runs, and can by itself fail a check.", "As cut, the slab seems to have an electric field inside, from a polar cut or from charge that passes between its sides, and it wasn't relaxed. Another termination of this face needn't have one. Such a field tilts a slab's levels, and makes its energy depend on its thickness. So its figures are unreliable, and none is given as a value.", "The remaining notes are on the crystal's structure and ground state.", "In r²SCAN, a gap as narrow as this crystal's is often half the real one, or less."], "on_the_method": {"known_error": "None applies, since it gives no value."}}, "run_times": {"this_property": ["The learned potential PET-OMat, first guess at the structure, which DFT may not use (5 atoms): 8 s on 4 vCPUs (AMD EPYC).", "The learned potential PET-OMat, screening and relaxations of candidate slabs, 3 runs (at most 128 atoms): from 47 s (1 face) to 1.9 min (7 faces) on 16 vCPUs, summing to 3.5 min.", "r²SCAN relaxation in a fixed cell, 7 runs (cell with vacuum): from 20 s (25 atoms, 20 k-points, 6 steps) to 93 s (90 atoms, 9 k-points, 5 steps) on 16 vCPUs (AMD EPYC), summing to 5.6 min.", "r²SCAN single point, 9 runs: from 6 s (5 atoms, 288 k-points) to 46 s (25 atoms, 36 k-points, cell with vacuum) on 4 vCPUs, summing to 3.8 min.", "r²SCAN single point, 10 runs: from 13 s (10 atoms, 1,008 k-points) to 1.8 min (45 atoms, 72 k-points, cell with vacuum) on 16 vCPUs (AMD EPYC), summing to 7.8 min.", "r²SCAN single point with band energies, 2 runs (cell with vacuum): 49 s (35 atoms, 30 k-points, bands at 22 k-points) and 2.3 min (90 atoms, 9 k-points, bands at 12 k-points) on 16 vCPUs (AMD EPYC).", "r²SCAN single point with band energies, 2 runs (5 atoms, bands at 1 k-point): 4 s (128 k-points) and 5 s (256 k-points) on 4 vCPUs (Intel Xeon).", "HSE06 single point (5 atoms, 128 k-points): 7 s on 16 vCPUs (AMD EPYC).", "HSE06 single point with band energies (5 atoms, 128 k-points, bands at 2 k-points): 10 s on 16 vCPUs (AMD EPYC).", "HSE06 single point, 2 runs (cell with vacuum): 52 s (25 atoms, 12 k-points) and 7.9 min (60 atoms, 4 k-points) on 16 vCPUs.", "r²SCAN single point (30 atoms, 15 k-points, cell with vacuum): 51 s on 4 vCPUs (AMD EPYC).", "HSE06 single point (30 atoms, 15 k-points, cell with vacuum): 11 min on 16 vCPUs (AMD EPYC).", "Together these used 11 vCPU-hours.", "These runs were for 5 cuts of its faces together."]}}